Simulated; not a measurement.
{"formula": "SiS2", "space_group": "I-42d", "property": "quasiparticle band gap", "method": {"name": "G₀W₀ from r²SCAN, without phonons or spin–orbit coupling", "program": "dft", "known_error": "In our tests on 44 semiconductors without heavy atoms, none an oxide, G₀W₀ from r²SCAN missed the measured band gap by 0.15 eV on average, and was more often too wide."}, "notes": ["Those differ slightly, which adds to the error of any difference between the runs, and can by itself fail a check.", "Excitons absorb light below this gap: by some tens of meV in a covalent semiconductor, by up to several tenths of an eV in an oxide, and by 1 to 4 eV where molecular ions or separate groups, such as NO₂⁻ or VO₄³⁻, hold them.", "The DFT code gives the quasiparticle levels, and our own scripts extrapolate them in plane waves and k-points and interpolate them onto a denser mesh of k-points.", "Coordinates of k are in the reciprocal axes of the conventional cell.", "The remaining notes are on the crystal's structure and ground state.", "The measured crystal that matches it was made under high pressure, and may be only metastable at normal pressure.", "A real form can lie above another if it is made at high pressure or temperature. DFT can also misrank two forms, as r²SCAN puts rutile above anatase, and hcp Co above bcc."], "caution": "The crystal's structure or ground state is in some doubt; see the notes after the results.", "structure": {"cell": {"a": 5.553, "c": 8.7}, "sites": [["Si", "4a", 0, 0, 0], ["S", "8d", 0.2177, 0.25, 0.125]], "relaxed_in": "r²SCAN", "starting_structure": "a measured one from the Crystallography Open Database"}, "values": {"band_gap_eV": 4.86, "gap_type": "indirect", "valence_top_at": "near k = (0.67, 0, 0)", "conduction_bottom_at": "Γ", "least_direct_gap_eV": 4.99, "least_direct_gap_at": "Γ", "numerical_error_eV": 0.06, "quasiparticle_weight_at_valence_top": 0.77, "quasiparticle_weight_at_conduction_bottom": 0.81, "gap_between_the_same_states_in_r²SCAN_eV": 3.53, "gap_between_the_same_states_with_bare_exchange_eV": 10.4}, "ground_state": {"method": "r²SCAN", "program": "dft", "energy_above_hull_meV_per_atom": 22, "band_gap_eV": 3.53, "magnetic_order": "none"}, "notes_on_the_results": {"notes": ["On 64 k-points, with the screening and the empty bands cut off at 100 eV, G₀W₀'s gap is an unconverged 4.64 eV. Extrapolating the mesh, from 16 and 64 points, changes that by +0.01 eV. Extrapolating the basis, by runs with harder PAW files and cutoffs of up to 400 eV on a coarser mesh, and by a remainder that is fitted to higher cutoffs in small cells, changes it by +0.21 eV. An edge lies between the mesh's points, where the correction is interpolated. The numerical error is about ±0.06 eV, mostly from the basis.", "The remaining notes are on the crystal's structure and ground state.", "The crystal lies 22 meV per atom above another structure of this formula, one built by analogy with a form of GeS₂, in space group P2_1/c, whose strongest bonds, judged by their lengths, form layers."]}, "run_times": {"this_property": ["G₀W₀@r²SCAN quasiparticle energies with their ground state, 3 runs (6 atoms, 321 bands, 100 eV screening cutoff): from 6 s (4 k-points) to 31 s (4×4×4 k-mesh) on 4 vCPUs (AMD EPYC), summing to 48 s.", "G₀W₀@r²SCAN quasiparticle energies with their ground state, 2 runs (6 atoms, 4 k-points): 46 s (662 bands, 165 eV screening cutoff) and 2.9 min (1,293 bands, 260 eV screening cutoff) on 4 vCPUs (AMD EPYC).", "G₀W₀@r²SCAN quasiparticle energies with their ground state (6 atoms, 4 k-points, 2,453 bands, 400 eV screening cutoff): 8.9 min on 16 vCPUs (AMD EPYC).", "r²SCAN single point with band energies (6 atoms, 75 k-points, bands at 6 k-points): 6 s on 4 vCPUs (AMD EPYC).", "Together these used 2.7 vCPU-hours."]}}